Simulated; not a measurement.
{"formula": "Ho5Tc2O12", "space_group": "C2/m", "property": "relaxed structure and formation energy", "method": {"name": "r²SCAN", "program": "our DFT code", "known_error": "On compounds of trivalent lanthanides with 4f in the core in our tests, it missed measured volumes by 1.5% and five formation enthalpies by 0.1 eV per atom on average. Its competing phases and elements may have used any of our builds. Put on one zero, their energies agreed within 0.13 meV per atom in nine of ten, but about one magnetic run in fifty ended in another state."}, "notes": ["A learned potential took the relaxation's first steps, and DFT finished it. No distortion of lower symmetry was looked for, except any that an order of spins or orbitals brings, so the crystal may be unstable against one.", "The hull is built from a list of measured and predicted phases of these elements, in the same method. Most of those were relaxed by a learned potential and then loosely by DFT, which in a few left the potential's cell as it was.", "The density takes Tc's mass number as 98.", "A label such as Ho1 counts that element's sites, in the structure's order.", "The formation energy is relative to hcp Ho (taken without spin, though weak 5d moments would lower that metal by about 20 meV per atom in r²SCAN with 4f frozen), hcp Tc and O₂ molecules.", "Our list of phases has no other structure of this formula, so none was compared.", "Ho is calculated as trivalent, with its 4f electrons held in the core, so their moment and levels are left out. Its PAW file is pslibrary's, regenerated with an added f projector that was set by agreement with VASP.", "Holding 4f in the core leaves false steps in formation energy from one lanthanide to the next. In our tests against measurement, and relative to La₂O₃, the sesquioxides in plain r²SCAN are bound too weakly by 0.4 eV for each Pr, 0.25 for Nd and 0.1 for Sm, and too strongly by up to 0.1 for Tb to Er and 0.2 for Tm. Gd's and Lu's, with 4f in the valence, are 0.15 and 0.2 too weak on that scale. The steps are smaller in alloys. The energy above the hull mostly cancels these steps. A frozen 4f shell overstates the lanthanides' contraction. In our r²SCAN tests against measured cells, insulators' volumes were typically 2% too large with Pr or Nd and 1 to 2% too small with Dy to Tm, against 0.5% too large with Y, La or Lu.", "Technetium has no stable isotope, so this crystal is radioactive.", "Its gap is called direct or indirect in the zone of the magnetic cell, which is twice as large as the crystal's primitive cell and folds its bands.", "r²SCAN can choose the wrong magnetic order, or give one to a crystal that really has none."], "caution": "Some of these results are doubtful; see the notes after them.", "values": {"formation_energy_eV_per_atom": -3.226, "energy_above_hull_meV_per_atom": 0, "band_gap_eV": 0.15, "gap_is_direct": false, "least_direct_gap_eV": 0.21, "density_g_per_cm3": 8.27, "volume_Å3_per_atom": 12.81, "magnetic_order_without_4f_moments": "antiferromagnetic", "kind_of_order_is_decided_in_this_method": true, "net_moment_without_4f_moments_μB_per_formula_unit": 0.0, "dimensions_of_bonding": 3, "is_polar": false, "nearest_neighbours_Å": {"Tc–O": 1.94, "Ho–O": 2.19}, "neighbours": {"Ho1": "6 O (2 at 2.19 and 4 at 2.29 Å) [HoO₆ octahedron, angles 77 to 103°]", "Ho2 and Ho3": "7 O at 2.25 to 2.44 Å", "Tc": "6 O (2 at 1.94, 2 at 1.95 and 2 at 2.05 Å) and 1 Tc at 2.50 Å [TcO₆ octahedron, angles 80 to 101°]", "O1": "2 Tc at 1.95 Å (79° apart) and 1 Ho at 2.19 Å", "O2": "2 Tc at 2.05 Å (100° apart) and 2 Ho at 2.29 and 2.36 Å", "O3": "4 Ho at 2.25 to 2.30 Å", "O4": "1 Tc at 1.94 Å and 3 Ho (1 at 2.25, 1 at 2.39 and 1 at 2.44 Å)"}, "shortest_distances_of_other_pairs_Å": {"Ho–Tc": 3.34, "Ho–Ho": 3.5}, "lowest_mixture_of_other_formulas": [{"formula": "Ho2Tc2O7", "space_group": "Fd-3m", "share_of_atoms": 0.463, "formation_energy_eV_per_atom": -2.776, "structure_is_by_analogy": true}, {"formula": "Ho2O3", "space_group": "Ia-3", "share_of_atoms": 0.421, "formation_energy_eV_per_atom": -3.946, "structure_is_from": "the Materials Project"}, {"formula": "HoTc2O8", "space_group": "Fm-3m", "share_of_atoms": 0.116, "formation_energy_eV_per_atom": -2.044, "structure_is_from": "OQMD"}], "energy_above_that_mixture_meV_per_atom": -42}, "structure": {"cell": {"a": 12.27, "b": 5.638, "c": 7.389, "beta": 107.8}, "sites": [["Ho", "2a", 0, 0, 0], ["Ho", "4i", 0.3034, 0, 0.1415], ["Ho", "4i", 0.3133, 0, 0.6735], ["Tc", "4h", 0, 0.2213, 0.5], ["O", "4i", 0.0007, 0, 0.2973], ["O", "4i", 0.4989, 0, 0.321], ["O", "8j", 0.1538, 0.2518, 0.0738], ["O", "8j", 0.165, 0.253, 0.584]], "relaxed_in": "r²SCAN", "before_relaxation": {"source": "a calculated one from the Alexandria database", "space_group": "C2/m", "cell": {"a": 12.376, "b": 5.651, "c": 7.501, "beta": 107.91}, "sites": [["Ho", "2a", 0, 0, 0], ["Ho", "4i", 0.3041, 0, 0.142], ["Ho", "4i", 0.3157, 0, 0.6762], ["Tc", "4h", 0, 0.2142, 0.5], ["O", "4i", 0.0013, 0, 0.2948], ["O", "4i", 0.4987, 0, 0.3208], ["O", "8j", 0.154, 0.2519, 0.0738], ["O", "8j", 0.1653, 0.2514, 0.5844]]}}, "notes_on_the_results": {"notes": ["Through its 6 O, Ho1 shares edges with 2 Ho, and corners with 8 Ho (Ho–O–Ho 120 to 124°) and 4 Tc. Through its 7 O, Ho2 shares edges with 7 Ho and 2 Tc, and corners with 3 Ho. Through its 7 O, Ho3 shares edges with 6 Ho and 2 Tc, and corners with 3 Ho and 2 Tc. Through its 6 O, Tc shares edges with 4 Ho and 2 Tc, and corners with 4 Ho.", "The relaxed crystal is itself among the listed phases, one built by analogy.", "Without a U, the gap in r²SCAN of a compound with moments on an open d shell can be several times too narrow."]}, "run_times": {"relaxation_and_ground_state": ["The learned potential PET-OMat, first guess at the structure, which DFT may not use (19 atoms): 7 s on 4 vCPUs (Intel Xeon).", "Our DFT code, r²SCAN single point, 3 runs (19 atoms): from 26 s (100 k-points, light settings) to 36 s (36 k-points, spin-polarised) on 4 vCPUs (Intel Xeon), summing to 95 s.", "Our DFT code, r²SCAN single point, 19 runs (spin-polarised): from 9 s (19 atoms, 96 k-points, light settings) to 75 s (38 atoms, 90 k-points) on 16 vCPUs (Intel Xeon), summing to 10 min.", "Our DFT code, r²SCAN relaxation, 11 runs (spin-polarised): from 30 s (19 atoms, 200 k-points, 6 steps) to 2.8 min (38 atoms, 105 k-points, 7 steps) on 16 vCPUs (Intel Xeon), summing to 15 min.", "Our DFT code, r²SCAN single point with band energies, 2 runs (38 atoms, 90 k-points, spin-polarised): 96 s (bands at 14 k-points) and 2.5 min (bands at 134 k-points) on 16 vCPUs (Intel Xeon).", "Together these used 8.0 vCPU-hours."]}}